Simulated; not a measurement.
{"formula": "LiCaAlF6", "space_group": "P-31c", "property": "the elastic constants, and the bulk, shear and Young's moduli", "method": {"name": "small strains, starting from the crystal as relaxed in MS2", "program": "VASP 6.6.1", "run_in": "MS2", "as_run": ["VASP strained the relaxed crystal, in MS2."], "in_general": "The cell is strained slightly along each independent direction, its atoms are relaxed, and the elastic constants are read from the stresses, in the ground state's own method and magnetic order. The moduli are Hill's means for a dense polycrystal at 0 K. They say how a perfect crystal gives at first, and nothing of when it yields or breaks. Our DFT code, VASP or ABINIT gives the forces and stresses, and our own scripts fit the constants to them. Outside our DFT code they also relax the atoms, and they correct VASP's stress for its cutoff."}, "notes": ["VASP strained the relaxed crystal, in MS2."], "structure": {"cell": {"a": 4.991, "c": 9.678}, "sites": [["Li", "2c", "1/3", "2/3", 0.25], ["Ca", "2b", 0, 0, 0], ["Al", "2d", "2/3", "1/3", 0.25], ["F", "12i", 0.0284, 0.3758, 0.6436]], "relaxed_in": "MS2", "starting_structure": "a measured one from the Crystallography Open Database"}, "values": {"bulk_modulus_in_GPa": 74, "shear_modulus_in_GPa": 38, "Young's_modulus_in_GPa": 98}, "notes_on_the_results": {"notes": ["Elastic constants in GPa (atoms relaxed under strains of about 1%, x along a and y in the plane of a and b): C₁₁ = 123, C₁₂ = 45.2, C₁₃ = 54.0, C₃₃ = 110, C₄₄ = 51.7, C₁₅ = 18.3.", "A polycrystal, by Hill's mean: bulk modulus 73.6 GPa, shear modulus 38.4 GPa, Young's modulus 98.2 GPa, Poisson's ratio 0.28."]}, "run_times": {"this_calculation": ["The learned potential PET-OMat, finite-difference Hessian to precondition DFT's relaxation, 5 runs (18 atoms): 7 to 12 s each on 4 vCPUs (AMD EPYC), summing to 55 s.", "VASP, MS2 relaxation in a fixed cell for the elastic constants, 5 runs (18 atoms, 108 k-points): from 2.3 min (1 step) to 7.3 min (3 steps) on 16 vCPUs (AMD EPYC), summing to 28 min.", "Together these used 7.4 vCPU-hours."]}}